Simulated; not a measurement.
{"material": "amorphous Sn₄₁In₃₄Ga₂₅ oxide", "family": "amorphous oxide semiconductors", "design": {"base": "Sn", "second": "In", "second_percent": 34, "third": "Ga", "third_percent": 25, "fourth": null, "fourth_percent": 0}, "nominal_atomic_percent": {"Ga": 9.24, "In": 12.57, "O": 63.03, "Sn": 15.16}, "method": "One cell of this glass, which learned potentials quenched from the melt and DFT then relaxed. One cell's values scatter about the glass's. Springs kept the hot anions from pairing. So fast a quench leaves more disorder than a real glass has, and the composition may really crystallise or unmix. VASP then calculated the cells in r²SCAN+rVV10 at one k-point, without spin. A cell counts as relaxed if no force is over 0.15 eV/Å. A learned potential proposes how the ions follow a strain or a field, and directions in which it slides are pinned. That can leave one cell's modulus a fifth too high. The moduli are Voigt's averages, an upper bound. Neighbours are counted within 1.32 times the cation's usual distance to its three nearest anions, and their means are over the cations. The mean bond length averages each kind of bond's median. The formation energy is from the elements' crystals and molecules, whose runs had their own cutoff and k-meshes, with no correction. The electrons' responses are plain r²SCAN's. ε∞ is from our DFT code, by perturbation theory on a 3×3×3 mesh, with the cells as VASP had relaxed them. The ions' part of κ is VASP's, with Born charges from a finite field at one k-point. The spectrum is VASP's, of independent electrons on a 3×3×3 mesh, with the empty bands raised by HSE06's shift. Tauc's line is fitted where α is 30,000 to 200,000 per cm, and no gap is given where it ends well below the cells' lowest transitions. The index is at 633 nm, from our DFT code's ε∞, with that spectrum's dispersion.", "check_against_measurements": {"summary": "Against measurements on dense films and bulk glasses of oxides and oxynitrides, this method's mean error, and its root-mean-square error in a change, were: density 1% low and 5% (45 cases); Young's modulus 18% low and 21% (29 cases); index 1% high and 3% (34 cases); dielectric constant κ 3% low and 37% (76 cases); Tauc gap 13% low and 23% (31 cases, and 1 with no value). Over amorphous materials of all sorts, they were 1% high and 2% for 50 bond lengths, and 1% high and 13% for 53 coordination numbers. No formation energy or thermal conductivity was compared. Those cases had ε∞ from VASP's finite field at one k-point, so the index and κ with our DFT code's ε∞ haven't been compared with measurements.", "properties": {"density": {"bar": "met", "least_change_taken_as_resolved": "12%"}, "Young's modulus": {"bar": "missed, with an error in a change of 21% (23% among films), against a bar of 11% and 64% for predicting no change", "least_change_taken_as_resolved": "26%"}, "refractive index": {"bar": "missed, with an error in a change of 4.1% among films, against a bar of 3.5% and 19% for predicting no change", "least_change_taken_as_resolved": "7%"}, "dielectric constant κ": {"bar": "missed, with an error in a change of 37% (45% among films), against a bar of 15% and 90% for predicting no change", "least_change_taken_as_resolved": "57%"}, "mean bond length": {"bar": "missed, with an error in a change of 2.7% among films, against a bar of 2% and 22% for predicting no change", "least_change_taken_as_resolved": "4%"}, "mean coordination number": {"bar": "missed, with an error in a change of 13% (15% among films), against a bar of 10% and 69% for predicting no change", "least_change_taken_as_resolved": "17%"}}}, "atoms_in_the_cell": {"Ga": 9, "In": 13, "O": 65, "Sn": 16}, "density_g_per_cm3": 6.403, "youngs_modulus_gpa": 105.372, "mean_coordination": 5.5, "mean_bond_length_angstrom": 2.066, "formation_energy_ev_per_atom": -1.802, "static_dielectric_constant": 13.911, "refractive_index": 2.11, "bulk_modulus_gpa": 107.328, "shear_modulus_gpa": 39.425, "electronic_dielectric_constant": 4.228, "hse06_gap_between_levels_at_gamma_ev": 2.353, "failures": [], "structure_from_the_learned_potential": {"cubic_cell_side_angstrom": 10.965, "positions_angstrom": {"Ga": [[3.434, 7.454, 7.513], [4.254, 4.854, 6.808], [0.866, 5.86, 6.698], [2.118, 9.222, 1.143], [7.325, 0.774, 2.204], [1.757, 2.722, 0.605], [4.745, 6.949, 4.954], [6.325, 4.272, 4.448], [5.862, 3.726, 9.805]], "In": [[2.03, 6.069, 10.474], [7.607, 1.107, 8.876], [7.227, 8.687, 2.7], [9.511, 0.517, 4.663], [8.971, 6.117, 4.568], [5.557, 10.14, 8.051], [0.178, 8.61, 4.412], [9.095, 3.388, 6.525], [1.488, 0.457, 3.099], [9.925, 5.227, 9.528], [7.741, 8.648, 10.379], [3.271, 2.048, 8.292], [7.22, 5.422, 1.373]], "O": [[1.342, 1.636, 7.282], [9.371, 7.845, 8.444], [3.249, 9.993, 2.382], [8.494, 2.131, 2.06], [0.317, 4.082, 6.547], [7.37, 4.601, 5.926], [8.867, 4.714, 0.4], [7.489, 10.801, 3.79], [4.569, 4.015, 2.535], [5.944, 8.391, 0.519], [0.165, 1.957, 4.374], [0.107, 2.629, 1.558], [6.719, 9.793, 6.282], [0.62, 6.15, 8.554], [2.697, 5.956, 6.625], [7.154, 5.539, 3.376], [10.611, 3.274, 9.868], [1.767, 9.92, 4.592], [8.203, 1.699, 5.589], [9.435, 4.065, 4.542], [3.934, 8.461, 5.918], [9.195, 7.992, 3.435], [4.752, 0.211, 4.423], [5.977, 0.125, 9.984], [6.766, 7.07, 9.185], [3.325, 10.292, 10.807], [5.747, 5.168, 10.961], [3.619, 6.156, 9.146], [5.993, 2.468, 4.292], [4.435, 2.548, 9.996], [0.823, 8.216, 2.247], [1.794, 8.344, 10.447], [9.908, 8.872, 0.008], [10.839, 6.846, 5.507], [7.996, 10.224, 1.271], [3.241, 6.973, 3.76], [1.765, 8.41, 7.829], [7.818, 9.927, 8.664], [8.156, 7.295, 1.158], [2.699, 1.769, 4.249], [9.866, 9.765, 5.83], [10.387, 10.586, 3.055], [1.849, 1.868, 9.933], [4.746, 5.042, 4.972], [9.382, 1.711, 7.893], [5.643, 4.367, 8.098], [1.035, 10.836, 1.069], [0.563, 10.38, 9.068], [1.735, 4.282, 3.857], [3.375, 3.242, 6.644], [5.565, 8.27, 3.828], [5.198, 6.597, 6.866], [3.504, 6.744, 0.931], [3.087, 1.734, 1.52], [10.918, 6.52, 10.851], [7.928, 7.177, 6.176], [7.386, 2.717, 10.186], [9.598, 0.899, 10.521], [3.629, 0.074, 7.923], [10.267, 5.615, 2.694], [4.337, 8.594, 8.828], [8.603, 4.79, 8.098], [5.599, 1.193, 1.802], [2.046, 4.52, 0.945], [6.071, 1.218, 7.367]], "Sn": [[0.114, 1.437, 8.902], [10.857, 3.78, 3.216], [1.63, 2.825, 5.629], [7.005, 5.883, 7.511], [4.343, 2.105, 3.188], [3.748, 9.414, 4.198], [6.438, 0.722, 5.424], [4.981, 7.06, 10.363], [9.208, 2.77, 0.318], [3.128, 5.398, 2.555], [0.147, 8.223, 9.219], [4.515, 0.84, 0.169], [2.559, 9.827, 9.034], [10.041, 10.58, 1.055], [8.46, 8.939, 6.955], [10.149, 7.252, 1.599]]}}, "structure_relaxed_by_dft": {"cubic_cell_side_angstrom": 10.948, "positions_angstrom": {"Ga": [[3.42, 7.432, 7.522], [4.249, 4.843, 6.794], [0.855, 5.849, 6.689], [2.138, 9.177, 1.154], [7.326, 0.766, 2.192], [1.767, 2.72, 0.592], [4.74, 6.959, 4.97], [6.314, 4.279, 4.427], [5.852, 3.721, 9.804]], "In": [[2.018, 6.058, 10.472], [7.585, 1.106, 8.842], [7.212, 8.663, 2.695], [9.493, 0.515, 4.641], [8.948, 6.108, 4.565], [5.531, 10.092, 8.012], [0.186, 8.599, 4.392], [9.07, 3.379, 6.511], [1.497, 0.466, 3.073], [9.911, 5.222, 9.513], [7.709, 8.672, 10.373], [3.302, 2.026, 8.255], [7.2, 5.424, 1.367]], "O": [[1.344, 1.623, 7.26], [9.36, 7.805, 8.417], [3.273, 9.977, 2.377], [8.516, 2.118, 2.07], [0.3, 4.069, 6.532], [7.348, 4.604, 5.919], [8.842, 4.704, 0.397], [7.473, 10.768, 3.778], [4.568, 4.021, 2.53], [5.927, 8.381, 0.557], [0.161, 1.95, 4.367], [0.12, 2.619, 1.556], [6.725, 9.781, 6.269], [0.626, 6.134, 8.547], [2.69, 5.943, 6.601], [7.14, 5.564, 3.369], [10.616, 3.276, 9.861], [1.762, 9.92, 4.584], [8.185, 1.673, 5.604], [9.389, 4.044, 4.519], [3.945, 8.492, 5.952], [9.178, 7.982, 3.428], [4.738, 0.22, 4.408], [5.973, 0.082, 9.956], [6.743, 7.087, 9.176], [3.317, 10.265, 10.785], [5.718, 5.172, 0.003], [3.604, 6.135, 9.143], [5.997, 2.468, 4.271], [4.436, 2.523, 9.979], [0.831, 8.186, 2.25], [1.785, 8.32, 10.427], [9.902, 8.855, 10.942], [10.812, 6.84, 5.494], [7.989, 10.203, 1.246], [3.205, 6.995, 3.787], [1.744, 8.393, 7.809], [7.852, 9.922, 8.646], [8.147, 7.285, 1.137], [2.696, 1.785, 4.231], [9.866, 9.752, 5.817], [10.373, 10.561, 3.038], [1.865, 1.866, 9.899], [4.724, 5.045, 4.946], [9.365, 1.722, 7.884], [5.638, 4.349, 8.086], [1.051, 10.807, 1.055], [0.545, 10.369, 9.052], [1.723, 4.293, 3.87], [3.372, 3.23, 6.62], [5.555, 8.264, 3.833], [5.192, 6.589, 6.865], [3.48, 6.775, 0.959], [3.088, 1.724, 1.516], [10.9, 6.498, 10.849], [7.912, 7.169, 6.174], [7.375, 2.697, 10.186], [9.597, 0.905, 10.502], [3.612, 0.049, 7.89], [10.254, 5.602, 2.692], [4.319, 8.574, 8.843], [8.581, 4.775, 8.096], [5.607, 1.213, 1.779], [2.059, 4.517, 0.961], [6.021, 1.216, 7.353]], "Sn": [[0.119, 1.444, 8.881], [10.833, 3.768, 3.213], [1.623, 2.817, 5.619], [6.996, 5.88, 7.514], [4.343, 2.103, 3.172], [3.734, 9.401, 4.205], [6.42, 0.721, 5.411], [4.957, 7.067, 10.362], [9.203, 2.767, 0.319], [3.122, 5.406, 2.586], [0.138, 8.21, 9.208], [4.516, 0.816, 0.161], [2.534, 9.811, 9.019], [10.04, 10.559, 1.037], [8.465, 8.925, 6.942], [10.13, 7.239, 1.601]]}}, "run_times": ["r²SCAN response to a field in our DFT code, 4 runs (100 to 103 atoms): 27 to 32 s each on one H100."]}